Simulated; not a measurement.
{"formula": "SrC2O2N2", "space_group": "R3c", "property": "point defect", "of": {"defect": "F on O's site", "site": ["O", "18b", 0.1704, 0.4175, 0.5421]}, "method": {"name": "r²SCAN supercell at one k-point, searched from several starting structures in PBEsol, corrected for its size, and set against HSE06's band edges", "program": "VASP 6.6.1, with our DFT code for the band edges and the permittivity, and pydefect 0.10.1 for the correction"}, "notes": ["A charge more negative than −1 would be unusual for this defect, and isn't counted. Its last electrons may be trapped on the host's atoms beside it. Whether a charge more negative than −1 is stable isn't known, since that turns on an energy that this method can't give.", "The remaining notes are on the crystal's structure and ground state.", "The gap in r²SCAN is typically 20 to 30% too narrow, by our tests."], "caution": "Some of these results are doubtful; see the notes after them.", "values": {"host_band_gap_eV": 5.38, "stable_charges": [1, -1], "further_charges_may_be_stable": true, "transition_levels": [{"charges": "+1/-1", "above_valence_band_eV": 3.06, "below_conduction_band_eV": 2.32}], "formation_energy_with_fermi_level_at_valence_band_top_eV": {"+1": -0.35, "0": 2.84, "-1": 5.77}, "formation_energy_with_fermi_level_in_mid_gap_eV": 2.34, "growth_for_these_energies": {"chemical_potentials_from_elements_at_0_K_eV": {"F": -4.43, "O": -2.82}, "in_equilibrium_with": ["elemental C", "solid SrCN₂ from the Materials Project", "solid SrCO₃ from the Materials Project", "solid SrF₂ from the Materials Project"]}, "capture_of_a_carrier": {"charge_before": -1, "captures": "hole", "zero_phonon_line_eV": 2.93, "relaxation_energy_eV": 1.66, "mean_phonon_energy_meV": 109, "huang_rhys_factor": null, "classical_barrier_to_nonradiative_capture_eV": 0.24, "emission_peak_if_radiative_eV": 1.27, "emission_width_at_300_K_eV": 1.01}}, "structure": {"cell": {"a": 11.914, "c": 12.56}, "sites": [["Sr", "18b", 0.0049, 0.3573, 0], ["C", "18b", 0.1204, 0.022, 0.1416], ["C", "18b", 0.1263, 0.0423, 0.8811], ["O", "18b", 0.141, 0.4278, 0.8132], ["O", "18b", 0.1704, 0.4175, 0.5421], ["N", "18b", 0.023, 0.1247, 0.6405], ["N", "18b", 0.0442, 0.1306, 0.3827]], "relaxed_in": "r²SCAN", "starting_structure": "a measured one from the Crystallography Open Database"}, "ground_state": {"method": "r²SCAN", "program": "our DFT code", "energy_above_hull_meV_per_atom": 0, "magnetic_order": "none"}, "notes_on_the_results": {"notes": ["Charges from +1 to −3 were calculated, in a supercell of 84 atoms whose images lie 10.8 Å apart. There, at one mean-value k-point, away from Γ, VASP relaxed 19 defect structures with PBEsol, and then, with r²SCAN, the best at each charge that the defect held. A relaxation stops, often at its first step in the second functional, once it is predicted to gain under 4 meV more in the first or 8 meV in the second, and that gain is counted. One that runs out of steps may have up to 50 meV left. The size correction (after Kumagai and Oba) uses a static permittivity of 8.8 to 8.9 by axis. Of two sites it is on the one that is lowest at a charge of +1, by 0.19 eV in PBEsol. Its other charges were started only there, and on another site its levels may differ.", "Aligned by the mean electrostatic potential, HSE06's valence-band top lies 0.54 eV below r²SCAN's, and its conduction-band bottom 0.39 eV above r²SCAN's, whose gap is 4.45 eV with the supercell's settings. Unless it is said below, a deep level stays put while those edges move, so its depth changes by that edge's shift.", "The level (+1/−1) takes more than one electron at once (negative U), and there the charge 0 lies 0.13 eV higher.", "At a charge of +1, it has 1 C at 1.38 Å, where O had 1 C at 1.29 Å. At a charge of −1, it has 3 Sr at 2.35 to 2.45 Å, 1 N at 2.69 Å, 1 C at 2.73 Å and 1 O at 2.87 Å, where O had 1 C at 1.29 Å and 1 Sr at 2.54 Å, and lies 1.2 Å off the site. At a charge of −2, with one unpaired electron and 64% of the atoms' spin on one C, it has 3 Sr at 2.37 to 2.43 Å, 1 O at 2.85 Å and 1 N at 2.88 Å, where O had 1 C at 1.29 Å and 1 Sr at 2.54 Å (of which 1 C is now 2.89 Å away), and lies 0.9 Å off the site, and one C atom has moved 1.2 Å away from the defect's site.", "By these energies the crystal can't form from N₂ and O₂ at 1000 K and 1 bar (−1.03 eV for N and −1.10 eV for O), so the growth that needs the least of those gases is taken, whether or not it is the best.", "At a charge of −1 the defect can capture a hole from the valence-band top, which frees 2.93 eV. The atoms then move, by 4.7 amu^½ Å in mass-weighted distance, and give 1.66 eV to phonons, so the emission peaks at 1.27 eV. Of that relaxation, 0.44 eV is the correction for the cell's size, mostly for the ions' polarisation beyond it. The motion and its forces are only those within the cell. By the forces that set off that motion, the phonons' mean energy is 109 meV, and so the Huang–Rhys factor is 15. That makes the band 1.00 eV wide at half its height in the cold, and 1.01 eV at 300 K. The two states' parabolas cross 0.24 eV up, which is the classical barrier to capture without light. Any error in HSE06's gap passes into these energies. This capture is at the level (0/−1), 2.93 eV above the valence-band top and 2.45 eV below the conduction-band bottom. That isn't among the levels above, since the state at a charge of 0 misses being stable by 0.13 eV where it comes nearest. In that state, with one unpaired electron and 63% of the atoms' spin on one C, it has 3 Sr at 2.41 to 2.48 Å, 1 C at 2.42 Å, 1 N at 2.88 Å and 2 O at 2.92 Å, where O had 1 C at 1.29 Å, 2 Sr at 2.54 to 2.66 Å and 1 O at 3.06 Å, and lies 0.9 Å off the site. Stiff modes rule the phonons' mean energy, and far softer ones the atoms' motion, so that Huang–Rhys factor can't be trusted. The hole is taken from its band's edge, though by this method it first traps itself in this crystal, by 0.55 eV, which would lower the zero-phonon line by as much. In our tests in GaN, this method's emission peaks were 0.15 to 0.9 eV too low.", "These numbers aren't settled, and are only for information. With the Fermi level at the valence-band top, the formation energy came out at 10.64 eV at a charge of −2 and 16.12 eV at −3. Counted from the valence-band top, the runs put the level (−1/−2) at 4.88 eV.", "With the Fermi level less than 0.35 eV above the valence-band top its energy is below zero, so it would form until it had pushed the Fermi level back.", "Only the nearest neighbours are listed, so longer bonds may be left out. HSE06 often makes so wide a gap too narrow, by a few tenths of an eV or, in the widest, by over 2 eV, so levels may lie further from one edge or both than is given, and one just inside the true gap may be missed. The edges' error also passes into the formation energies of charged states, and of those with a shallow or localised carrier."], "on_the_method": {"known_error": "Twenty donors' levels were 0.15 eV from measured ones on average, but the seven deeper than 0.1 eV were 0.4 off and the worst 1.4; formation energies were 0.5 eV off for Schottky and Frenkel pairs, nearly all in halides, and a like calculation of neutral oxygen vacancies was 0.8 eV off."}}, "run_times": {"this_property": ["Our DFT code, r²SCAN single point (42 atoms, 3×3×3 k-mesh): 23 s on 4 vCPUs (Intel Xeon 6975P-C).", "Our DFT code, HSE06 single point with band energies (42 atoms, 3×3×3 k-mesh, bands at 1 k-point): 2.4 min on 16 vCPUs (AMD EPYC).", "Our DFT code, r²SCAN single point with band energies (42 atoms, 54 k-points, bands at 4 k-points): 15 s on 16 vCPUs (AMD EPYC).", "Our DFT code, r²SCAN DFPT Γ-point phonons, permittivity and Born charges with their ground state (42 atoms, 3×3×3 k-mesh, further k-points of its own for the field's response): 3.0 min on 16 vCPUs (AMD EPYC).", "pydefect, finite-size charge corrections, 21 runs: 2 to 3 s each on 4 vCPUs, summing to 53 s.", "Its runs, timed or not, include those on the perfect crystal, and any on an element, but not those behind its hull of competing phases."]}}